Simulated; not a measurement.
{"formula": "Ni2Sn5", "space_group": "C2/c", "property": "electric field gradients and quadrupole couplings", "method": {"name": "r²SCAN", "program": "our DFT code", "known_error": "In our tests on 74 crystals, 83 quadrupole couplings of various elements lay typically 10% from the measured ones, and within 25% four times in five, though small ones can be far off."}, "notes": ["The gradients are for atoms at rest. Vzz is the tensor's principal value of largest size. A coupling is the size of eQVzz/h, for the isotope's tabulated quadrupole moment Q (Stone, IAEA, INDC(NDS)-0833, 2021). A site's number counts its element's sites in the structure's order.", "Spin–orbit coupling is left out, which can move the gradients at and beside Sn. In our tests it moved some heavy elements' by next to nothing, and Bi's in Bi₂Se₃ by over half.", "The gradient at Ni is less sure than the known error says. In our repeats of gradients over 0.3 × 10²¹ V/m² that passed our other checks, our DFT code's and VASP's sizes differed by over a quarter at 17 of 48 sites of Ni and 12 of 44 of Ir, against 4% of all others.", "The remaining notes are on the crystal's structure and ground state.", "r²SCAN puts grey tin, the reference for Sn, about 0.1 eV per atom too far below white tin, the metal (against the real difference in Mehl et al., arXiv:2010.07168). So a metal's formation energy can be about 0.1 eV too high for each Sn atom, as our fit to measured intermetallics also finds, with a wide scatter. That changes its energy above the hull only where elemental Sn is a competing phase."], "caution": "Some of these results are doubtful; see the notes after them.", "structure": {"cell": {"a": 14.193, "b": 6.568, "c": 6.394, "beta": 103.98}, "sites": [["Ni", "8f", 0.1145, 0.2348, 0.0979], ["Sn", "4e", 0, 0.9432, 0.25], ["Sn", "8f", 0.0904, 0.3924, 0.4562], ["Sn", "8f", 0.2108, 0.1056, 0.7888]], "relaxed_in": "r²SCAN", "starting_structure": "a calculated one from the Alexandria database"}, "values": {"sites": {"Ni": {"Vzz_1e21_V_per_m2": 0.91, "asymmetry": 0.25, "Vzz_axis": "at 71° to its shortest bond (to Sn)", "isotope": "61Ni", "quadrupole_coupling_size_MHz": 3.58, "highest_NQR_line_MHz": 1.81}, "Sn1": {"Vzz_1e21_V_per_m2": -7.78, "asymmetry": 0.15}, "Sn2": {"Vzz_1e21_V_per_m2": 12.7, "asymmetry": 0.99}, "Sn3": {"Vzz_1e21_V_per_m2": -9.46, "asymmetry": 0.57}}}, "ground_state": {"method": "r²SCAN", "program": "our DFT code", "energy_above_hull_meV_per_atom": 138, "magnetic_order": "none"}, "notes_on_the_results": {"notes": ["At Ni, a coarser mesh of k-points changes the gradient by 14%.", "By Löwdin's projections, Ni's d orbitals hold 8.94 electrons, and dxy + dx²−y² − (dxz + dyz)/2 − dz² is 0.00, with z along the axis of Vzz. These counts move charge from anions to cations, so they compare only between sites with like neighbours, and to about 0.03 electron. A positive imbalance makes Vzz more positive, but uneven p orbitals, which aren't counted, often outweigh it.", "At Sn1, Sn2 and Sn3, a coarser mesh of k-points may change the gradient by up to a quarter, or by 0.04 × 10²¹ V/m² where it is small.", "Where the asymmetry is near 1, Vzz's sign and axis say little."]}, "run_times": {"this_property": ["Our DFT code, r²SCAN single point with electric field gradients, 2 runs (14 atoms): 10 s (336 k-points) and 48 s (672 k-points) on 16 vCPUs.", "Our DFT code, r²SCAN single point (14 atoms, 336 k-points): 38 s on 16 vCPUs (Intel Xeon).", "Together these used 26 vCPU-minutes."]}}